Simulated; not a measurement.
{"formula": "Sn2SbSe", "space_group": "P4mm", "property": "plasma frequency and Fermi velocity", "method": {"name": "r²SCAN+rVV10", "program": "The DFT code and BoltzTraP2 26.3.1", "known_error": "In our tests on 28 metals, its plasma frequencies missed the measured ones by 13% in the median and were mostly too high, most of all in the magnets Fe and FeSn, at 1.7 and 2.6 times the measured."}, "notes": ["BoltzTraP2 interpolated the bands from 1086 irreducible k-points. The sums over the Fermi surface are at 300 K, without spin–orbit coupling. The plasma frequency is Drude's, unscreened. All electrons are taken to have one mean free path λ, which isn't calculated. Correlations that make electrons heavier are left out."], "structure": {"cell": {"a": 4.228, "c": 6.308}, "sites": [["Sn", "1a", 0, 0, 0], ["Sn", "1b", 0.5, 0.5, 0.4575], ["Sb", "1a", 0, 0, 0.5203], ["Se", "1b", 0.5, 0.5, 0.0244]], "relaxed_in": "r²SCAN+rVV10", "starting_structure": "a calculated one from the Alexandria database"}, "values": {"plasma_frequency_eV": 5.04, "rms_fermi_velocity_1e5_m_per_s": 10.6, "resistivity_times_mean_free_path_1e-16_ohm_m2": 21.6, "lowest_plasma_frequency_eV": 3.49, "highest_plasma_frequency_eV": 5.66, "resistivity_times_mean_free_path_along_best_axis_1e-16_ohm_m2": 17.7, "resistivity_times_mean_free_path_along_worst_axis_1e-16_ohm_m2": 39.0}, "ground_state": {"method": "r²SCAN+rVV10", "program": "dft", "energy_above_hull_meV_per_atom": 36, "magnetic_order": "none"}, "notes_on_the_results": {"notes": ["The plasma frequency is 5.66 eV in the ab plane and 3.49 along c, with a root mean square of 5.04. On their own k-mesh, these sums have 0.25 states per eV and atom at the Fermi level.", "The resistivity times λ is 17.7 × 10⁻¹⁶ Ω m² in the ab plane and 39.0 along c, with a harmonic mean of 21.6."]}, "run_times": {"this_property": ["r²SCAN+rVV10 single point with band energies, 2 runs (4 atoms, 392 k-points): 12 s (bands at 75 k-points) and 13 s (bands at 168 k-points) on 4 vCPUs (AMD EPYC).", "r²SCAN+rVV10 single point with band energies, 5 runs (4 atoms, 392 k-points): from 9 s (bands at 320 k-points) to 12 s (bands at 1,086 k-points) on 16 vCPUs (AMD EPYC), summing to 49 s.", "BoltzTraP2, band interpolation and Boltzmann transport, 4 runs (4 atoms): from 7 s (3 bands, 168 irreducible k-points) to 16 s (4 bands, 1,086 irreducible k-points) on 4 vCPUs (AMD EPYC), summing to 43 s.", "Together these used 18 vCPU-minutes."]}}